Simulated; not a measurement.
{"formula": "Na8Sb2Po", "space_group": "Immm", "property": "refractive index and optical absorption", "method": {"name": "r²SCAN with spin–orbit coupling, by independent particles, with the shift that would give HSE06's gap without the coupling, and without excitons, local fields or phonons", "program": "dft", "known_error": "In our tests it missed 15 measured gaps of compounds of Tl, Pb or Bi by 0.4 eV on average, mostly too low, and eight refractive indices were 4% too high."}, "notes": ["Each transition is smeared by 0.1 eV, which limits how well an onset is placed.", "The remaining notes are on the crystal's structure and ground state.", "Nearly all the compounds of Po from which the hull is built are copies of like elements' compounds, so a missing competing phase is likelier than usual.", "Without spin–orbit coupling, a narrow gap in r²SCAN+rVV10 of a compound of Sb, Te, Hg or Tl can be too wide as well as too narrow."], "caution": "Some of these results are doubtful; see the notes after them.", "structure": {"cell": {"a": 5.227, "b": 7.487, "c": 15.721}, "sites": [["Na", "4g", 0, 0.2891, 0], ["Na", "4i", 0, 0, 0.177], ["Na", "8l", 0, 0.2299, 0.3422], ["Sb", "4j", 0.5, 0, 0.3211], ["Po", "2b", 0, 0.5, 0.5]], "relaxed_in": "r²SCAN+rVV10", "starting_structure": "a guess, made by putting other elements into another crystal's structure, with its cell estimated from like compounds, by learned potentials and a fit to DFT's volumes"}, "values": {"refractive_index_at_long_wavelengths": 2.76, "electronic_permittivity": 7.63, "refractive_index_at_589_nm": 3.22, "refractive_index_at_589_nm_by_polarisation": {"along a": 3.19, "along b": 3.28, "along c": 3.19}, "birefringence_at_long_wavelengths": 0.104, "birefringence_at_589_nm": 0.094, "abbe_number": null, "onset_of_direct_absorption_at_1_per_μm_eV": 0.9, "onset_above_band_gap_eV": 0.19, "onset_of_direct_absorption_at_10_per_μm_eV": 2.22, "direct_absorption_at_589_nm_per_μm": 9.2, "efficiency_of_an_ideal_solar_cell_0.5_μm_thick_by_direct_absorption_percent": 20.6}, "ground_state": {"method": "r²SCAN+rVV10", "program": "dft", "energy_above_hull_meV_per_atom": 9, "magnetic_order": "none"}, "notes_on_the_results": {"notes": ["Every transition is moved up by 0.02 eV, which without the coupling would make the least direct gap 0.83 eV, as in HSE06. The coupling narrows r²SCAN's least direct gap by 0.12 eV, to 0.69 eV, which the shift makes 0.71 eV. It narrows r²SCAN's band gap by 0.07 eV, and the same change turns the 0.78 eV in HSE06 into 0.71 eV.", "Some polarisation reaches 1 per μm at 0.87 eV, and at 1.00 eV all of them do, a spread of 0.13 eV. By axis, it is first reached at 0.87 eV along a, 0.89 eV along b and 1.00 eV along c.", "Up to 8 eV, the mean ε₂, smoothed by 0.1 eV, has peaks of 12 at 3.2 eV and 9.4 at 4.5 eV.", "Light of 589 nm lies above the direct gap, so the index there is the real part of a complex one, which we haven't tested and which can change fast with the wavelength. The mean index rises by 0.3595 from 656 to 486 nm, for an Abbe number of 6.2, which doesn't count, since the crystal absorbs at or near those wavelengths.", "Sunlight (AM1.5G) offers 60.2 mA/cm² above the band gap of 0.71 eV, of which a film 500 nm thick on a mirror, with no reflection at its front, absorbs 52.0. With only the radiative loss of a perfect absorber with that gap, a film's efficiency would be 20.6%.", "Without the coupling, by the same functional and shift, absorption would reach 1 per μm at 1.06 eV, which is 0.28 eV above its band gap of 0.78 eV; the spread between polarisations would be 0.23 eV; at 589 nm the absorption would be 7.2 per μm and the index 3.19; a film's efficiency would be 21.0%.", "The onsets share the error of HSE06's gap. In our tests on 27 semiconductors to which it gave under 1 eV, HSE06 missed the measured gap by 0.2 eV on average."]}, "run_times": {"this_property": ["r²SCAN single point, 2 runs (11 atoms): 10 s (36 k-points) and 20 s (135 k-points) on 4 vCPUs (Intel Xeon).", "r²SCAN single point with band energies (11 atoms, 72 k-points, bands at 78 k-points): 20 s on 16 vCPUs (Intel Xeon).", "r²SCAN single point with band energies (11 atoms, 72 k-points, bands at 8 k-points): 19 s on 4 vCPUs (Intel Xeon).", "HSE06 single point with band energies (11 atoms, 48 k-points, bands at 2 k-points): 51 s on 16 vCPUs (Intel Xeon).", "r²SCAN+SOC single point with band energies (11 atoms, 48 k-points, with a search for the band edges over many further k-points): 71 s on 16 vCPUs (AMD EPYC).", "r²SCAN+SOC ground state and band symmetries (11 atoms, 6×6×6 k-mesh): 58 s on 16 vCPUs (AMD EPYC).", "r²SCAN+SOC single point with independent-particle optics (11 atoms, 72 k-points, 1,944-point k-mesh for the optics, 110 empty bands): 72 min on 16 vCPUs (Intel Xeon).", "r²SCAN single point with independent-particle optics (11 atoms, 72 k-points, 1,944-point k-mesh for the optics, 55 empty bands): 3.2 min on 16 vCPUs (Intel Xeon).", "r²SCAN single point with independent-particle optics (11 atoms, 120 k-points, 55 empty bands, k·p interpolation between the k-points): 12 min on 4 vCPUs (Intel Xeon).", "Together these used 22 vCPU-hours."]}}